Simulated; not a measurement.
{"formula": "NiSb(PO4)2", "space_group": "P2_1/m", "property": "band gap", "method": {"name": "HSE06, without phonons or spin–orbit coupling", "program": "dft", "known_error": "In our tests on 44 magnetic insulators of 3d metals, HSE06 missed the measured gap, mostly an edge of absorption, by 0.7 eV on average, and was usually too wide."}, "notes": ["Whether the gap is direct is judged in the zone of the magnetic cell, which is twice as large as the crystal's primitive cell and folds its bands.", "HSE06 can hold up moments and open a false gap in a compound that is really a metal, as many with one d electron or a mixed valence are.", "HSE06 with spin–orbit coupling isn't set up here for magnets.", "Spin–orbit coupling, which is left out, may change this gap.", "The remaining notes are on the crystal's structure and ground state.", "r²SCAN+U can choose the wrong magnetic order, or give one to a crystal that really has none."], "caution": "The crystal's structure or ground state is in some doubt; see the notes after the results.", "structure": {"cell": {"a": 4.794, "b": 6.113, "c": 9.815, "beta": 93.14}, "sites": [["Ni", "2e", 0.0892, 0.25, 0.2261], ["Sb", "2e", 0.4214, 0.25, 0.714], ["P", "2e", 0.6506, 0.25, 0.4112], ["P", "2e", 0.8763, 0.25, 0.9106], ["O", "2e", 0.1883, 0.25, 0.882], ["O", "2e", 0.3372, 0.25, 0.392], ["O", "2e", 0.7348, 0.25, 0.5646], ["O", "2e", 0.8418, 0.25, 0.0607], ["O", "4f", 0.282, 0.5552, 0.1668], ["O", "4f", 0.209, 0.5553, 0.6627]], "relaxed_in": "r²SCAN+U (U = 2.4 eV on Ni)", "starting_structure": "a calculated one from the Materials Project"}, "values": {"band_gap_eV": 1.05, "gap_type": "indirect", "least_direct_gap_eV": 1.1, "band_gap_with_spin_orbit_eV": null, "sizes_of_the_largest_moments_within_atomic_spheres_μB": {"Ni": 1.73, "Sb": 0.14, "O": 0.11}}, "ground_state": {"method": "r²SCAN+U", "program": "dft", "energy_above_hull_meV_per_atom": 118, "band_gap_eV": 0.33, "band_gap_with_spin_orbit_eV": 0.33, "magnetic_order": "antiferromagnetic"}, "notes_on_the_results": {"notes": ["The remaining notes are on the crystal's structure and ground state.", "In its magnetic order, a distortion strains the crystal by up to 0.2% and shifts atoms by up to 0.03 Å, which is averaged out in the structure that is given."]}, "run_times": {"this_property": ["HSE06 single point with band energies (48 atoms, 18 k-points, bands at 10 k-points, spin-polarised): 2.1 min on 32 vCPUs (AMD EPYC)."]}}